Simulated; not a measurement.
{"formula": "GeS", "space_group": "Pnma", "property": "the electronic and static permittivities, Born charges and optical vibrations at Γ", "method": {"name": "the dielectric response, starting from the crystal as relaxed in PBE+D3", "program": "our DFT code", "run_in": "PBE+D3", "as_run": ["Our DFT code calculated the response to a field and the vibrations at Γ by perturbation theory in PBE+D3, for the relaxed crystal. The k-mesh may be coarse for the vibrations. It wasn't refined further, since a small error in their forces would change the static permittivity by under 4%."], "by_quantity": ["birefringence: PBE+D3, of the electrons alone, at long wavelengths; in size", "refractive index: PBE+D3, of the electrons alone, at long wavelengths"], "in_general": "Perturbation theory gives the electronic permittivity and, except in most magnets, the Born charges. Where it can't take the ground state's functional, another stands in. Harmonic vibrations give the ions' part. Against measurements, r²SCAN's electronic permittivity was typically 5% off (HSE06's 2%), at worst 31% high or 66% low, and the top frequency 3%. Across 120 crystals, r²SCAN's static permittivity was typically 4% off below 20, and 21% above. Our DFT code gives the electrons' response and force constants. A repeat uses VASP. Our own scripts take slopes where runs give only forces or Berry phases, impose symmetry and sum rules, find the modes, and apply Gonze and Lee's formulas.", "caveats": ["In our tests r²SCAN's ε∞ was 7% above measurement in GaAs, but 29% in Cu₂O, whose band edge has d states."]}, "caution": "Some of these results are doubtful; see the notes after them.", "values": {"electronic_permittivity": 12.32, "static_permittivity": 21.9, "refractive_index": 3.51, "birefringence": 0.116, "lowest_optical_vibration_at_Γ_in_cm⁻¹": 43, "highest_vibration_at_Γ_without_the_longitudinal_shift_in_cm⁻¹": 317, "highest_vibration_at_Γ_with_the_longitudinal_shift_in_cm⁻¹": 317}, "structure": {"cell": {"a": 10.657, "b": 3.68, "c": 4.357}, "sites": [["Ge", "4c", 0.1245, 0.25, 0.1352], ["S", "4c", 0.3494, 0.25, 1.0051]], "relaxed_in": "PBE+D3", "starting_structure": "a measured one from the Crystallography Open Database"}, "notes_on_the_results": {"notes": ["Our DFT code calculated the response to a field and the vibrations at Γ by perturbation theory in PBE+D3, for the relaxed crystal. The k-mesh may be coarse for the vibrations. It wasn't refined further, since a small error in their forces would change the static permittivity by under 4%.", "Electronic permittivity ε∞, with the ions held: 12.26 along a, 12.76 along b and 11.95 along c, with a mean of 12.32. Well below the gap and above the vibrations, the mean gives a refractive index of 3.510, and the birefringence is 0.116. Light that passes straight through the layers has indices of 3.457 and 3.572, which differ by 0.116. In PBE+D3, whose gaps are usually too narrow, the least direct gap is only 1.27 eV, so the index and the figures that follow from it may be too large. In our tests r²SCAN's ε∞ was 7% above measurement in GaAs, but 29% in Cu₂O, whose band edge has d states.", "Born charges in e, as means over directions: Ge +2.83 (principal values +2.28, +3.08 and +3.14), S −2.83 (principal values −3.49, −3.14 and −1.88).", "Static permittivity, with the ions free and the cell held: 20.4 along a, 25.6 along b and 19.7 along c, with a mean of 21.9. For a field straight across the layers it is 20.4. Of the 9.57 that the ions add to the mean, 4.28 comes from the vibration at 199 cm⁻¹ (kinetic energy 69% S and 31% Ge), 2.05 from that at 237 cm⁻¹ (71% S and 29% Ge) and 1.79 from that at 256 cm⁻¹ (75% S and 25% Ge). The lowest vibration that adds 0.1 or more is at 105 cm⁻¹ (80% Ge and 20% S), and adds 0.37. The polar vibrations' mean frequency, weighted by what each adds and taken over inverse squares, is 186 cm⁻¹.", "Optical vibrations at Γ, without the longitudinal shift, run from 43 to 317 cm⁻¹, and number 21. The lowest one's kinetic energy is 73% Ge and 27% S, and the highest one's 74% S and 26% Ge. With the field that a long polar wave brings, the polar vibrations reach 310 cm⁻¹ at most, so the highest frequency is still the 317 of one that isn't polar."], "on_the_method": {"caveats": ["In PBE+D3, whose gaps are usually too narrow, the least direct gap is only 1.27 eV, so the index and the figures that follow from it may be too large.", "D3's coefficients change steeply with this crystal's size, which may have given it a false cell, energy, modulus or magnetic order."]}}, "run_times": {"this_calculation": ["Our DFT code, PBE+D3 DFPT Γ-point phonons, permittivity and Born charges with their ground state (8 atoms, 120 k-points, 288-point k-mesh for the field's response in a reduced basis): 2.3 min on 16 vCPUs (AMD EPYC)."]}}